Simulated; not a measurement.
{"formula": "Ta3TeIBr6", "space_group": "P3m1", "property": "spin–orbit splittings at the band edges", "method": {"name": "r²SCAN with spin–orbit coupling", "program": "dft", "known_error": "In our tests on 11 semiconductors with no atom heavier than tellurium, r²SCAN's split-off energies were typically 5% under the measured ones (in Carrier and Wei, arXiv:cond-mat/0403409), while its gaps are usually too narrow, and its spin splittings have had only one test against measurement (Sakano et al., arXiv:1205.3005)."}, "notes": ["The bands, and so the gap, were made self-consistent with spin–orbit coupling, with no atom moved.", "Coordinates of k are in the reciprocal axes of the conventional cell."], "caution": "The crystal's structure or ground state is in some doubt; see the notes after the results.", "structure": {"cell": {"a": 7.236, "c": 6.779}, "sites": [["Ta", "3d", 0.1339, 0.8661, 0], ["Te", "1a", 0, 0, 0.3132], ["I", "1b", "1/3", "2/3", 0.7589], ["Br", "3d", 0.5, 0.5, 0.2023], ["Br", "3d", 0.8324, 0.1676, 0.753]], "relaxed_in": "r²SCAN+rVV10", "starting_structure": "a calculated one, made by putting other elements into a structure from the Materials Project or the Crystallography Open Database and relaxing it with the learned potential PET-OMat"}, "values": {"r²SCAN_gap_without_the_coupling_eV": 0.91, "r²SCAN_gap_with_the_coupling_eV": 0.9, "valence_top_at": "near k = (0.42, 0, 0.08)", "conduction_bottom_at": "near k = (0.42, 0, 0)", "valence_spin_splitting_meV": 27, "valence_spin_splitting_coefficient_α_eV_Å": 0.13, "conduction_spin_splitting_meV": 19, "conduction_spin_splitting_coefficient_α_eV_Å": 0.12}, "ground_state": {"method": "r²SCAN+rVV10", "program": "dft", "energy_above_hull_meV_per_atom": 0, "magnetic_order": "none"}, "notes_on_the_results": {"notes": ["Without the coupling, neither edge is a threefold level that lies clear of the other bands, so no split-off energy is given.", "Spins at the valence edge: the band's two branches lie 27 meV apart. The edge lies 0.114 Å⁻¹ from M, where time reversal makes them meet, and 7.4 meV higher than the band there. Near M they part by 2αk, with a linear coefficient α of 0.13 eV Å roughly along [2 1 −3], 0.06 along [0 1 0], and next to nothing at right angles to both. The spins mix Rashba's pattern with Dresselhaus's. Their component along any one axis makes up at most 84% of their squared length, with each direction of k weighted by its splitting squared. The points that are equivalent to it, or nearly, have other axes, and over them all the share is 44%. Rashba's pattern makes up 30% of the spins' squared length, with the same weights.", "Spins at the conduction edge: the band's two branches lie 19 meV apart. The edge lies 0.084 Å⁻¹ from M, where time reversal makes them meet, and 3.2 meV lower than the band there. Near M they part by 2αk, with a linear coefficient α of 0.12 eV Å roughly along [2 1 −1] and next to nothing across it. The spins keep mostly to one axis, along [0 1 0]. Their component along it makes up 93% of their squared length, with each direction of k weighted by its splitting squared. The points that are equivalent to it, or nearly, have other axes, and over them all the share is 46%. Rashba's pattern makes up 62% of the spins' squared length, with the same weights.", "The remaining notes are on the crystal's structure and ground state.", "At its size, the gap in r²SCAN+rVV10 is typically 20 to 40% too narrow, by our tests, and can be under half the real one."]}, "run_times": {"this_property": ["r²SCAN single point, 2 runs (11 atoms): 6 s (48 k-points) and 8 s (150 k-points) on 4 vCPUs (AMD EPYC).", "r²SCAN single point with band energies (11 atoms, 5×5×5 k-mesh, bands at 75 k-points): 7 s on 16 vCPUs (AMD EPYC).", "r²SCAN single point with band energies (11 atoms, 5×5×5 k-mesh, bands at 26 k-points): 11 s on 4 vCPUs (AMD EPYC).", "r²SCAN+SOC single point with band energies (11 atoms, 4×4×4 k-mesh, with a search for the band edges over many further k-points): 42 s on 16 vCPUs (Intel Xeon).", "Together these used 15 vCPU-minutes."]}}